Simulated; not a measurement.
{"material": "ZrRu on Ge(110)", "family": "metallic compounds on silicon and germanium", "design": {"semiconductor": "Ge", "face": "(110)", "contact": "ZrRu"}, "name": "ZrRu on Ge(110)", "semiconductor": "Ge", "semiconductor_face": "(110)", "contact": "ZrRu", "contact_structure": "relaxed from COD 1539013", "contact_space_group": "Pm-3m", "spin": "none, so any magnetic order is left out", "terminating_element": null, "segregated_element": null, "method": "Periodic cells of alternating semiconductor and contact, each with two interfaces and its own orientation of the contact, which takes the strain. The learned potential PET-MAD chose each cell's endings and arrangement. Our DFT code then relaxed all but the semiconductor's middle in r²SCAN (PAW, 480 eV). A barrier joins r²SCAN's Fermi level to the bulk's HSE06 band edges through the electrostatic potential in that middle, with spin–orbit coupling in the valence edge. It and the interface energy are means of the cell's two interfaces. The interface energy is against the bulk semiconductor and the strained contact, whose strain energy is the learned potential's, at the chemical potentials given, which are in the middle of any range that is left free, and against the pure element for any added atoms. That with no reservoir has each cell at the potentials that favour it least, of those that the two crystals allow. A relaxation has settled once its forces are under 0.12 eV/Å and the next step promises under 0.03 eV, or once they are under 0.35 eV/Å and two steps have gained under 0.03 eV.", "check_against_measurements": {"summary": "This method failed its comparison with measurements on such contacts. Against published barriers of 12 compound contacts on Si and Ge, half of them sputtered nitrides and most with one reading, it was 0.30 eV off (root mean square). The difference between two contacts was 0.36 eV off, which is worse than the 0.26 eV of predicting none, and had the right sign in only 7 of 18 pairs that differ by 0.2 eV or more. Three of the nitrides, including the worst miss, had an amorphous layer at the interface, which the calculation lacks, but it fails without them too. SiGe and interface energies are unchecked. So these values are this method's, and aren't known to be a real contact's.", "properties": {}}, "known_limit": "In the comparison with measurements, six of the seven contacts on Ge whose electron barriers were calculated under 0.35 eV measure 0.49 to 0.60 eV. So a low calculated electron barrier on Ge, or a high one for holes, is probably not a real contact's.", "notes": ["every interface is clean and at 0 K; the search lets the outer 3 to 4 Å of each crystal mix, which for a reactive metal can take up most or all of the contact, as that may be only 11 Å thick", "the search is short and can miss the lowest arrangement, and the barriers have no image lowering or band bending", "the k-mesh is shifted to leave out the zone's centre, so states at a band's very edge aren't sampled; a negative barrier means that the Fermi level lies in the band, and its size is rough", "VASP supplied the band edges' small steps from the k-mesh to the true extrema, and the spin–orbit shift"], "caution": "Some of these results are doubtful; see the notes after them.", "electron_barrier_eV": 0.58, "hole_barrier_eV": 0.07, "hse06_band_gap_eV": 0.65, "interface_energy_J_per_m2": 0.46, "interface_energy_with_no_reservoir_J_per_m2": 1.23, "values_are": "means over the cells", "cells_without_a_result": 0, "barrier_standard_error_eV": 0.18, "barrier_standard_error_is": "from the difference between a cell's two interfaces", "chemical_potentials_against_the_elements_eV": {"Ge": 0.0, "Zr": -0.73, "Ru": -0.73}, "cells": [{"contact_face": "(110)", "contact_strains_percent": [0.5, 0.5], "area_angstrom2": 45.6, "formula": "Ge53Ru13Zr19", "electron_barrier_eV": 0.58, "hole_barrier_eV": 0.07, "interface_energy_J_per_m2": 0.46, "rough_electron_barriers_at_the_semiconductors_upper_and_lower_faces_from_the_field_in_its_middle_eV": [0.76, 0.4], "k_mesh": [6, 4, 1], "largest_force_eV_per_angstrom": 0.093, "relaxation_settled": true, "thickest_mixed_layer_angstrom": 2.8, "contact_atoms": 32, "contact_atoms_over_3.6_angstrom_from_the_semiconductors": 12, "structure_from_the_learned_potential": {"lattice_angstrom": [[0.0, 5.676, 0.0], [-8.027, 0.0, 0.0], [-2.821, 0.884, 38.622]], "species": ["Zr", "Zr", "Zr", "Ru", "Ru", "Ru", "Ge", "Ge", "Ge", "Zr", "Zr", "Zr", "Ge", "Ge", "Zr", "Ge", "Ge", "Ge", "Ge", "Ge", "Ge", "Ge", "Ge", "Ge", "Ge", "Ge", "Ge", "Ge", "Ge", "Ge", "Ge", "Ge", "Ge", "Ge", "Ge", "Ge", "Ge", "Ge", "Ge", "Ge", "Ge", "Ge", "Ge", "Ge", "Ge", "Ge", "Ge", "Ge", "Ge", "Ge", "Ge", "Ge", "Ge", "Ge", "Ge", "Ge", "Ge", "Ge", "Ge", "Ge", "Zr", "Zr", "Zr", "Ge", "Ge", "Ge", "Ru", "Ru", "Zr", "Ru", "Zr", "Ru", "Zr", "Zr", "Zr", "Zr", "Ru", "Ru", "Ru", "Zr", "Zr", "Zr", "Ru", "Ru", "Ru"], "cartesian_positions_angstrom": [[-3.558, 3.488, -17.608], [-6.144, 1.654, -17.558], [-0.958, 5.32, -17.463], [-3.554, 6.322, -17.509], [-6.249, 4.463, -17.496], [-0.84, 2.492, -17.463], [-4.189, 2.036, -15.286], [-7.244, 6.049, -15.52], [-1.982, 3.543, -15.286], [-4.547, 4.948, -15.037], [-7.315, 3.294, -14.958], [-1.703, 6.337, -14.258], [-7.239, 6.871, -13.048], [-1.88, 2.458, -12.067], [-4.652, 1.875, -12.562], [-5.982, 4.386, -12.714], [-3.402, 4.675, -12.345], [-0.523, 4.615, -12.266], [-6.059, 1.448, -10.202], [-1.955, 1.447, -9.861], [-3.936, 5.716, -10.076], [-0.012, 5.627, -10.01], [-6.018, 2.771, -8.092], [-2.004, 2.909, -7.954], [-4.05, 4.257, -8.063], [-7.989, 4.233, -8.008], [-6.02, 1.419, -6.02], [-2.007, 1.419, -6.02], [-4.013, 0.0, -6.02], [0.0, 0.0, -6.02], [-4.013, 4.257, -4.013], [0.0, 4.257, -4.013], [-2.007, 2.838, -4.013], [-6.02, 2.838, -4.013], [-2.007, 1.419, -2.007], [-6.02, 1.419, -2.007], [0.0, 0.0, -2.007], [-4.013, 0.0, -2.007], [0.0, 4.257, 0.0], [-4.013, 4.257, 0.0], [-6.02, 2.838, 0.0], [-2.007, 2.838, 0.0], [-6.02, 1.419, 2.007], [-2.007, 1.419, 2.007], [-4.013, 0.0, 2.007], [0.0, 0.0, 2.007], [-4.013, 4.257, 4.013], [0.0, 4.257, 4.013], [-2.007, 2.838, 4.013], [-6.02, 2.838, 4.013], [-2.007, 1.419, 6.02], [-6.02, 1.419, 6.02], [0.0, 0.0, 6.02], [-4.013, 0.0, 6.02], [-4.018, 4.091, 7.906], [-6.21, 2.932, 8.026], [-7.85, 4.749, 8.51], [-3.676, 0.59, 9.149], [-2.17, 2.378, 8.221], [-6.106, 1.102, 9.674], [-2.159, 4.245, 10.182], [-3.879, 1.029, 11.803], [-6.952, 4.642, 11.506], [-4.369, 3.865, 11.86], [-1.192, 0.402, 11.927], [-0.867, 2.78, 12.167], [-6.54, 1.691, 12.1], [-5.063, 5.384, 14.102], [-2.381, 4.37, 13.963], [-2.329, 1.529, 14.208], [-5.098, 2.556, 14.228], [-7.719, 3.425, 14.29], [-7.71, 0.578, 14.255], [-1.058, 2.53, 16.49], [-6.365, 4.392, 16.531], [-3.673, 0.576, 16.434], [-1.045, 5.334, 16.483], [-6.37, 1.546, 16.522], [-3.694, 3.446, 16.446], [-7.732, 0.62, 18.779], [-4.998, 2.46, 18.813], [-2.384, 4.393, 18.82], [-7.716, 3.45, 18.797], [-5.027, 5.316, 18.823], [-2.372, 1.544, 18.834]]}, "structure_relaxed_in_r2scan": {"lattice_angstrom": [[0.0, 5.676, 0.0], [-8.027, 0.0, 0.0], [-2.931, 0.903, 38.615]], "species": ["Zr", "Zr", "Zr", "Ru", "Ru", "Ru", "Ge", "Ge", "Ge", "Zr", "Zr", "Zr", "Ge", "Ge", "Zr", "Ge", "Ge", "Ge", "Ge", "Ge", "Ge", "Ge", "Ge", "Ge", "Ge", "Ge", "Ge", "Ge", "Ge", "Ge", "Ge", "Ge", "Ge", "Ge", "Ge", "Ge", "Ge", "Ge", "Ge", "Ge", "Ge", "Ge", "Ge", "Ge", "Ge", "Ge", "Ge", "Ge", "Ge", "Ge", "Ge", "Ge", "Ge", "Ge", "Ge", "Ge", "Ge", "Ge", "Ge", "Ge", "Zr", "Zr", "Zr", "Ge", "Ge", "Ge", "Ru", "Ru", "Zr", "Ru", "Zr", "Ru", "Zr", "Zr", "Zr", "Zr", "Ru", "Ru", "Ru", "Zr", "Zr", "Zr", "Ru", "Ru", "Ru"], "cartesian_positions_angstrom": [[-3.388, 3.412, -17.571], [-6.038, 1.588, -17.535], [-0.777, 5.299, -17.419], [-3.375, 6.249, -17.496], [-6.083, 4.403, -17.487], [-0.706, 2.432, -17.494], [-4.112, 1.941, -15.252], [-6.988, 5.99, -15.346], [-1.749, 3.455, -15.283], [-4.308, 4.815, -15.041], [-7.063, 3.194, -14.996], [-1.539, 6.266, -14.302], [-7.197, 7.251, -12.793], [-1.625, 2.357, -12.111], [-4.459, 1.78, -12.557], [-6.037, 4.845, -12.903], [-3.43, 4.568, -12.355], [-0.525, 4.611, -12.196], [-6.13, 1.467, -10.2], [-2.014, 1.427, -9.881], [-4.013, 5.663, -10.125], [-0.065, 5.616, -9.955], [-6.054, 2.78, -8.08], [-2.059, 2.896, -7.97], [-4.094, 4.266, -8.056], [-8.034, 4.216, -7.983], [-6.02, 1.419, -6.02], [-2.007, 1.419, -6.02], [-4.013, 0.0, -6.02], [0.0, 0.0, -6.02], [-4.013, 4.257, -4.013], [0.0, 4.257, -4.013], [-2.007, 2.838, -4.013], [-6.02, 2.838, -4.013], [-2.007, 1.419, -2.007], [-6.02, 1.419, -2.007], [0.0, 0.0, -2.007], [-4.013, 0.0, -2.007], [0.0, 4.257, 0.0], [-4.013, 4.257, 0.0], [-6.02, 2.838, 0.0], [-2.007, 2.838, 0.0], [-6.02, 1.419, 2.007], [-2.007, 1.419, 2.007], [-4.013, 0.0, 2.007], [0.0, 0.0, 2.007], [-4.013, 4.257, 4.013], [0.0, 4.257, 4.013], [-2.007, 2.838, 4.013], [-6.02, 2.838, 4.013], [-2.007, 1.419, 6.02], [-6.02, 1.419, 6.02], [0.0, 0.0, 6.02], [-4.013, 0.0, 6.02], [-4.002, 4.069, 7.87], [-6.206, 2.941, 8.038], [-7.804, 4.817, 8.524], [-3.746, 0.534, 9.133], [-2.186, 2.336, 8.263], [-6.16, 1.081, 9.669], [-2.125, 4.261, 10.16], [-3.844, 1.036, 11.794], [-6.877, 4.628, 11.569], [-4.31, 3.889, 11.871], [-1.169, 0.388, 11.898], [-0.875, 2.774, 12.13], [-6.557, 1.692, 12.115], [-5.076, 5.351, 14.134], [-2.345, 4.339, 13.955], [-2.352, 1.517, 14.236], [-5.062, 2.526, 14.209], [-7.691, 3.439, 14.294], [-7.72, 0.588, 14.26], [-1.036, 2.497, 16.503], [-6.348, 4.367, 16.523], [-3.658, 0.541, 16.424], [-1.009, 5.296, 16.519], [-6.348, 1.516, 16.535], [-3.675, 3.415, 16.488], [-7.697, 0.578, 18.813], [-4.98, 2.422, 18.814], [-2.35, 4.371, 18.816], [-7.685, 3.413, 18.805], [-4.988, 5.293, 18.826], [-2.333, 1.507, 18.832]]}}], "notes_on_the_results": {"notes": ["at hole barriers under 0.02 eV the Fermi level is inside r²SCAN's own valence band, whose holes may hold the barrier up", "in its cell the two crystals have mixed, so the interface isn't abrupt: the barrier there is that of the mixed layer found, and not of the contact's own crystal and face, and the interface energy includes the heat of that reaction, as far as this thin cell and short search let it go", "the search could add or remove atoms at the chemical potentials given, as if from a reservoir, and the interface energy includes what that gained; had the two crystals been their only source, with pure elements left over, the same cells would give 1.23 J/m², or less if those elements reacted in turn"]}, "run_times": ["structure search with the learned potential PET-MAD, 4 runs (85 to 178 atoms): 488 to 905 s each on 16 vCPUs (AMD EPYC).", "r²SCAN relaxation in our DFT code (85 atoms): 159 s on 16 vCPUs (AMD EPYC).", "r²SCAN single point in our DFT code (85 atoms): 769 s on 16 vCPUs (Intel Xeon)."]}